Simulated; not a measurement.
{"formula": "Cs2MgFe(CN)6", "space_group": "Fm-3m", "property": "dielectric response", "method": {"name": "r²SCAN perturbation theory, at 0 K", "program": "dft", "known_error": "In our tests against measurements, in r²SCAN, electronic permittivities under 5, in transition metals' compounds, were typically 10% off (4 crystals), and static ones under 20 were 4% off (85, mostly measured at room temperature)."}, "notes": ["The indices and the reflectance, at normal incidence, hold well below the gap and above the vibrations, and the polarisability is by Clausius and Mossotti's relation.", "Tensors have x along a and y in the plane of a and b, and a Born tensor is that of the atom at its site's listed position, with a row for each direction of the field.", "The listed frequencies are harmonic, at Γ and transverse, with each degenerate set given once. Stability away from Γ wasn't calculated.", "The remaining notes are on the crystal's structure and ground state.", "The gap in r²SCAN is typically 20 to 30% too narrow, by our tests."], "structure": {"cell": {"a": 10.385}, "sites": [["Cs", "8c", 0.25, 0.25, 0.25], ["Mg", "4a", 0, 0, 0], ["Fe", "4b", 0.5, 0.5, 0.5], ["C", "24e", 0.3192, 0, 0], ["N", "24e", 0.2068, 0, 0]], "relaxed_in": "r²SCAN", "starting_structure": "a calculated one from the Materials Project"}, "values": {"static_permittivity": 8.31, "electronic_permittivity": 2.85, "ionic_permittivity": 5.46, "refractive_index": 1.69, "principal_refractive_indices": [1.689, 1.689, 1.689], "birefringence": 0.0, "reflectance_below_the_gap": 0.066, "electronic_polarisability_Å3_per_formula_unit": 25.5, "static_permittivity_tensor": [[8.31, 0, 0], [0, 8.31, 0], [0, 0, 8.31]], "electronic_permittivity_tensor": [[2.85, 0, 0], [0, 2.85, 0], [0, 0, 2.85]], "born_charges_e": [{"site": "Cs", "mean": 1.29}, {"site": "Mg", "mean": 2.84}, {"site": "Fe", "mean": -2.4}, {"site": "C", "mean": 0.83, "tensor": [[2.04, 0, 0], [0, 0.22, 0], [0, 0, 0.22]]}, {"site": "N", "mean": -1.33, "tensor": [[-2.34, 0, 0], [0, -0.83, 0], [0, 0, -0.83]]}], "infrared_active_frequencies_cm-1": [48, 233, 302, 498, 629, 2127], "permittivity_that_each_adds": [4.47, 0.06, 0.73, 0.09, 0.05, 0.06], "other_optical_frequencies_cm-1": [40, 45, 162, 234, 368, 471, 495, 508, 544, 2139, 2199], "highest_polar_longitudinal_frequency_cm-1": 2149}, "ground_state": {"method": "r²SCAN", "program": "dft", "energy_above_hull_meV_per_atom": 0, "magnetic_order": "none"}, "notes_on_the_results": {"notes": ["Of the 5.46 that the ions add to the mean permittivity, 4.47 comes from the vibration at 48 cm⁻¹ (kinetic energy 47% Cs, 20% N, 15% C and 12% Fe) and 0.73 from that at 302 cm⁻¹ (75% Mg). The polar vibrations' mean frequency, weighted by what each adds and taken over inverse squares, is 53 cm⁻¹.", "The lowest optical vibration's kinetic energy is 100% Cs, and the highest one's 55% C and 45% N.", "The structure's symmetry forbids piezoelectricity."]}, "run_times": {"this_property": ["r²SCAN DFPT Γ-point phonons, permittivity and Born charges with their ground state (16 atoms, 3×3×3 k-mesh, further k-points of its own for the field's response): 19 s on 16 vCPUs (AMD EPYC)."]}}